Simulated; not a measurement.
{"series": "Metals through monolayer 1H-WSe₂ with no defect, at 4% biaxial tension", "what_changes": "the metal", "about": "These values are gathered from the members' own records, and the series may have further members that aren't given here. A pair of members is compared in the methods that have both. The methods disagree on it if two put it in opposite orders, each by more than any stated margin, and it's otherwise too close to tell if one is within that margin. Signs are counted likewise. A percentage is null where the mean size is within the margin. Agreement between methods doesn't show that they're right.", "quantities": [{"quantity": "the barrier for one neutral atom to pass through, from where it lands on the upper face (0 where it falls into the opening; a low one can hide a deep trap, as it leaves out the energy to get away), in eV", "methods_and_checks": ["Plane-wave PAW DFT in our DFT code, on a neutral, free-standing sheet. r²SCAN+rVV10 (in TaS₂ and NbS₂, rev-vdW-DF2) relaxed the minima and paths, which the learned potential PET-MAD-S 1.6 proposed, and the other functionals are single points at its structures. The barriers are unchecked, as we found no measured one for a metal's passage through a known opening. Against related measurements, mostly on supported sheets or bulk crystals, r²SCAN+rVV10 missed two of our marks. Taking a top under the free atom's energy plus 0.3 eV as passable, it gave 4 of 5 reported outcomes (3 of them inferred with DFT's help), but not the only one that was blocked, Au at bilayer silica. For K on graphene it gave a binding 46% (0.46 eV) stronger, and a height just over 7% lower, than those on graphite, against marks of 25% and 7%. It met our marks on 6 bond lengths in graphene's holes (1.2% off on average; 4 are EXAFS fits of N-doped carbon powders) and on adatoms' sites and magnetism (5 of 6 right, but not Co's site). The search can miss a lower path or minimum. A second one, with other random starts and twice the effort, moved 5 of 58 random cases' barriers by over 0.1 eV: one down by 0.4 eV (53%), and four up by 8 to 14%. Another learned potential led DFT to a barrier over 0.1 eV lower in 2 of 27 (by 4 to 5%), and to such a deeper minimum in 1 of 28 (by 7% of its binding). Cells about twice as large moved 10 barriers by 0.05 eV on average (1.5% of their mean, but 45% of the smallest), and their binding energies by up to 7%, though the cases that depend most on the k-mesh weren't among them. In 4 cases VASP, on the same structures, differed by up to 0.02 eV in the barrier (at most 8%) and up to 0.13 eV in the binding energy (29% of that one)."], "members": [{"member": "Li", "r²SCAN+rVV10": 2.45, "HSE06+rVV10": 2.24, "rev-vdW-DF2": 2.6, "RPBE": 2.46}, {"member": "Na", "HSE06+rVV10": 3.77, "rev-vdW-DF2": 4.07, "RPBE": 4.2}, {"member": "Al", "r²SCAN+rVV10": 1.49, "HSE06+rVV10": 1.5, "rev-vdW-DF2": 1.7, "RPBE": 1.67}, {"member": "Ti", "note": "A trap lies on the path, out of which the atom has to climb about 2.3 eV in r²SCAN+rVV10, more than the barrier from above. A negative barrier means that those single points put the top's structure under the landing's, so that they show no barrier at that structure. In r²SCAN+rVV10 the cell's moment is 2 μB at the upper landing and 0 at the top, so the barrier assumes that the spin changes freely on the way. The finer k-mesh moved r²SCAN+rVV10's barrier from 0.39 to 0.28 eV, so it probably depends on the cell's size too. On that mesh the guest leaves a band partly filled, which at this coverage costs an energy that a lone atom wouldn't pay.", "r²SCAN+rVV10": 0.28, "HSE06+rVV10": 0.48, "rev-vdW-DF2": -0.16, "RPBE": 0.0}, {"member": "Cr", "note": "The top is a crossing of two electronic states, and not a smooth saddle. Other functionals would put that crossing elsewhere, so their single points there are probably too low.", "r²SCAN+rVV10": 0.87, "HSE06+rVV10": 1.14, "rev-vdW-DF2": 0.37, "RPBE": 0.55}, {"member": "Mn", "note": "A trap lies on the path, out of which the atom has to climb about 1.2 eV in r²SCAN+rVV10, more than the barrier from above. In r²SCAN+rVV10 the cell's moment is 5 μB at the upper landing and 3 at the top, so the barrier assumes that the spin changes freely on the way.", "r²SCAN+rVV10": 0.79, "HSE06+rVV10": 0.95, "rev-vdW-DF2": 0.38, "RPBE": 0.54}, {"member": "Co", "note": "A trap lies on the path, out of which the atom has to climb about 1.1 eV in r²SCAN+rVV10, more than the barrier from above.", "r²SCAN+rVV10": 0.36, "HSE06+rVV10": 0.64, "rev-vdW-DF2": 0.32, "RPBE": 0.42}, {"member": "Ni", "r²SCAN+rVV10": 0.95, "HSE06+rVV10": 0.91, "rev-vdW-DF2": 0.89, "RPBE": 0.91}, {"member": "Cu", "r²SCAN+rVV10": 0.98, "HSE06+rVV10": 1.19, "rev-vdW-DF2": 1.03, "RPBE": 1.23}, {"member": "Mo", "note": "A trap lies on the path, out of which the atom has to climb about 2.7 eV in r²SCAN+rVV10, more than the barrier from above. A negative barrier means that those single points put the top's structure under the landing's, so that they show no barrier at that structure. In r²SCAN+rVV10 the cell's moment is 4 μB at the upper landing and 2 at the top, so the barrier assumes that the spin changes freely on the way. The finer k-mesh moved r²SCAN+rVV10's barrier from 0.34 to 0.28 eV, so it probably depends on the cell's size too. On that mesh the guest leaves a band partly filled, which at this coverage costs an energy that a lone atom wouldn't pay.", "r²SCAN+rVV10": 0.28, "HSE06+rVV10": 0.47, "rev-vdW-DF2": -0.15, "RPBE": 0.13}, {"member": "Ru", "note": "A trap lies on the path, out of which the atom has to climb about 1.1 eV in r²SCAN+rVV10, more than the barrier from above.", "r²SCAN+rVV10": 0.39, "HSE06+rVV10": 0.52, "rev-vdW-DF2": 0.26, "RPBE": 0.43}, {"member": "Pd", "r²SCAN+rVV10": 2.21, "HSE06+rVV10": 2.27, "rev-vdW-DF2": 2.22, "RPBE": 2.59}, {"member": "Ag", "r²SCAN+rVV10": 2.33, "HSE06+rVV10": 2.3, "rev-vdW-DF2": 2.54, "RPBE": 2.84}, {"member": "In", "r²SCAN+rVV10": 3.69, "HSE06+rVV10": 3.46, "rev-vdW-DF2": 3.86, "RPBE": 4.09}, {"member": "Ta", "note": "A trap lies on the path, out of which the atom has to climb about 4.5 eV in r²SCAN+rVV10, more than the barrier from above. The finer k-mesh moved r²SCAN+rVV10's barrier from 0.52 to 0.62 eV, so it probably depends on the cell's size too.", "r²SCAN+rVV10": 0.62, "HSE06+rVV10": 0.56, "rev-vdW-DF2": 0.83, "RPBE": 0.75}, {"member": "W", "note": "A trap lies on the path, out of which the atom has to climb about 4.0 eV in r²SCAN+rVV10, more than the barrier from above. In r²SCAN+rVV10 the cell's moment is 6 μB at the upper landing and 4 at the top, so the barrier assumes that the spin changes freely on the way. The top is a crossing of two electronic states, and not a smooth saddle. Other functionals would put that crossing elsewhere, so their single points there are probably too low.", "r²SCAN+rVV10": 0.21, "HSE06+rVV10": 0.04, "rev-vdW-DF2": 0.08, "RPBE": 0.22}, {"member": "Ir", "note": "From above the atom can stop at a height of 2.6 Å, but a way that never rises more than 0.1 eV above that leads on to a minimum that is 1.36 eV lower, in r²SCAN+rVV10 on the coarser k-mesh. So that minimum is taken as the landing. A trap lies on the path, out of which the atom has to climb about 1.5 eV in r²SCAN+rVV10, more than the barrier from above.", "r²SCAN+rVV10": 0.95, "HSE06+rVV10": 0.82, "rev-vdW-DF2": 0.97, "RPBE": 1.04}, {"member": "Pt", "note": "A trap lies on the path, out of which the atom has to climb about 1.1 eV in r²SCAN+rVV10, more than the barrier from above. In r²SCAN+rVV10 the cell's moment is 0 μB at the upper landing and 2 at the top, so the barrier assumes that the spin changes freely on the way. The top is a crossing of two electronic states, and not a smooth saddle. Other functionals would put that crossing elsewhere, so their single points there are probably too low.", "r²SCAN+rVV10": 1.0, "HSE06+rVV10": 1.03, "rev-vdW-DF2": 1.11, "RPBE": 1.42}, {"member": "Au", "r²SCAN+rVV10": 2.04, "rev-vdW-DF2": 2.27, "RPBE": 2.63}]}, {"quantity": "the atom's binding energy in the deepest minimum that was found at the opening with the sheet's atoms in their places, from the free atom (positive where it binds), in eV", "methods_and_checks": ["Plane-wave PAW DFT in our DFT code, on a neutral, free-standing sheet. r²SCAN+rVV10 (in TaS₂ and NbS₂, rev-vdW-DF2) relaxed the minima and paths, which the learned potential PET-MAD-S 1.6 proposed, and the other functionals are single points at its structures. The barriers are unchecked, as we found no measured one for a metal's passage through a known opening. Against related measurements, mostly on supported sheets or bulk crystals, r²SCAN+rVV10 missed two of our marks. Taking a top under the free atom's energy plus 0.3 eV as passable, it gave 4 of 5 reported outcomes (3 of them inferred with DFT's help), but not the only one that was blocked, Au at bilayer silica. For K on graphene it gave a binding 46% (0.46 eV) stronger, and a height just over 7% lower, than those on graphite, against marks of 25% and 7%. It met our marks on 6 bond lengths in graphene's holes (1.2% off on average; 4 are EXAFS fits of N-doped carbon powders) and on adatoms' sites and magnetism (5 of 6 right, but not Co's site). The search can miss a lower path or minimum. A second one, with other random starts and twice the effort, moved 5 of 58 random cases' barriers by over 0.1 eV: one down by 0.4 eV (53%), and four up by 8 to 14%. Another learned potential led DFT to a barrier over 0.1 eV lower in 2 of 27 (by 4 to 5%), and to such a deeper minimum in 1 of 28 (by 7% of its binding). Cells about twice as large moved 10 barriers by 0.05 eV on average (1.5% of their mean, but 45% of the smallest), and their binding energies by up to 7%, though the cases that depend most on the k-mesh weren't among them. In 4 cases VASP, on the same structures, differed by up to 0.02 eV in the barrier (at most 8%) and up to 0.13 eV in the binding energy (29% of that one)."], "members": [{"member": "Li", "r²SCAN+rVV10": 1.82, "HSE06+rVV10": 1.85, "rev-vdW-DF2": 1.62, "RPBE": 1.28}, {"member": "Na", "r²SCAN+rVV10": 1.42, "HSE06+rVV10": 1.39, "rev-vdW-DF2": 1.08, "RPBE": 0.74}, {"member": "Al", "note": "In its deepest minimum the guest has taken the site of one W, which it has pushed 1.7 Å away. That minimum still counts, as that atom keeps at least half of its bonds.", "r²SCAN+rVV10": 1.71, "HSE06+rVV10": 2.17, "rev-vdW-DF2": 1.14, "RPBE": 0.61}, {"member": "Ti", "note": "In its deepest minimum the guest has taken the site of one W, which it has pushed 1.9 Å away. That minimum still counts, as that atom keeps at least half of its bonds. The finer k-mesh moved r²SCAN+rVV10's barrier from 0.39 to 0.28 eV, so it probably depends on the cell's size too. On that mesh the guest leaves a band partly filled, which at this coverage costs an energy that a lone atom wouldn't pay.", "r²SCAN+rVV10": 3.89, "HSE06+rVV10": 3.98, "rev-vdW-DF2": 4.09, "RPBE": 3.2}, {"member": "Cr", "note": "The top is a crossing of two electronic states, and not a smooth saddle. Other functionals would put that crossing elsewhere, so their single points there are probably too low.", "r²SCAN+rVV10": 1.17, "HSE06+rVV10": 0.71, "rev-vdW-DF2": 1.76, "RPBE": 0.8}, {"member": "Mn", "r²SCAN+rVV10": 1.42, "HSE06+rVV10": 0.72, "rev-vdW-DF2": 1.81, "RPBE": 0.93}, {"member": "Co", "r²SCAN+rVV10": 2.69, "HSE06+rVV10": 1.77, "rev-vdW-DF2": 3.01, "RPBE": 1.99}, {"member": "Ni", "r²SCAN+rVV10": 3.42, "HSE06+rVV10": 2.57, "rev-vdW-DF2": 3.46, "RPBE": 2.49}, {"member": "Cu", "r²SCAN+rVV10": 1.58, "HSE06+rVV10": 1.3, "rev-vdW-DF2": 1.06, "RPBE": 0.44}, {"member": "Mo", "note": "In its deepest minimum the guest has opened a bond of the sheet, and pushed one W 1.6 Å from its site. That minimum still counts, as each atom keeps at least half of its bonds. The finer k-mesh moved r²SCAN+rVV10's barrier from 0.34 to 0.28 eV, so it probably depends on the cell's size too. On that mesh the guest leaves a band partly filled, which at this coverage costs an energy that a lone atom wouldn't pay.", "r²SCAN+rVV10": 3.27, "HSE06+rVV10": 3.76, "rev-vdW-DF2": 3.87, "RPBE": 2.5}, {"member": "Ru", "r²SCAN+rVV10": 3.14, "HSE06+rVV10": 2.73, "rev-vdW-DF2": 3.65, "RPBE": 2.39}, {"member": "Pd", "r²SCAN+rVV10": 2.54, "HSE06+rVV10": 2.15, "rev-vdW-DF2": 2.23, "RPBE": 1.43}, {"member": "Ag", "r²SCAN+rVV10": 0.75, "HSE06+rVV10": 0.64, "rev-vdW-DF2": 0.61, "RPBE": 0.08}, {"member": "In", "r²SCAN+rVV10": 1.4, "HSE06+rVV10": 1.5, "rev-vdW-DF2": 1.25, "RPBE": 0.64}, {"member": "Ta", "note": "In its deepest minimum the guest has opened a bond of the sheet, and pushed one W 1.6 Å from its site. That minimum still counts, as each atom keeps at least half of its bonds. The finer k-mesh moved r²SCAN+rVV10's barrier from 0.52 to 0.62 eV, so it probably depends on the cell's size too.", "r²SCAN+rVV10": 6.07, "HSE06+rVV10": 6.63, "rev-vdW-DF2": 5.7, "RPBE": 4.62}, {"member": "W", "note": "In its deepest minimum the guest has opened a bond of the sheet, and pushed one W 1.6 Å from its site. That minimum still counts, as each atom keeps at least half of its bonds. The top is a crossing of two electronic states, and not a smooth saddle. Other functionals would put that crossing elsewhere, so their single points there are probably too low.", "r²SCAN+rVV10": 5.13, "HSE06+rVV10": 5.73, "rev-vdW-DF2": 5.39, "RPBE": 4.04}, {"member": "Ir", "note": "In its deepest minimum the guest has opened a bond of the sheet, and pushed one W 1.6 Å from its site. That minimum still counts, as each atom keeps at least half of its bonds.", "r²SCAN+rVV10": 4.74, "HSE06+rVV10": 5.03, "rev-vdW-DF2": 4.69, "RPBE": 3.31}, {"member": "Pt", "note": "The top is a crossing of two electronic states, and not a smooth saddle. Other functionals would put that crossing elsewhere, so their single points there are probably too low.", "r²SCAN+rVV10": 3.21, "HSE06+rVV10": 3.05, "rev-vdW-DF2": 3.04, "RPBE": 1.82}, {"member": "Au", "r²SCAN+rVV10": 0.98, "HSE06+rVV10": 0.83, "rev-vdW-DF2": 0.88, "RPBE": 0.27}], "agreement": {"margin": 0.1, "all methods": {"on_each_member's_sign": {"agree": 18, "disagree": 0, "too_close_to_tell": 1}, "on_each_pair's_order": {"agree": 139, "disagree": 24, "too_close_to_tell": 8}}, "HSE06+rVV10 against r²SCAN+rVV10": {"on_each_member's_sign": {"agree": 19, "disagree": 0}, "on_each_pair's_order": {"agree": 151, "disagree": 9, "too_close_to_tell": 11}, "mean_difference": -0.0968, "mean_absolute_difference_as_percent_of_the_mean_size": 14.1, "mean_absolute_difference_in_changes_between_members_as_percent_of_their_mean_size": 31.2}, "rev-vdW-DF2 against r²SCAN+rVV10": {"on_each_member's_sign": {"agree": 19, "disagree": 0}, "on_each_pair's_order": {"agree": 149, "disagree": 12, "too_close_to_tell": 10}, "mean_difference": -0.000526, "mean_absolute_difference_as_percent_of_the_mean_size": 11.6, "mean_absolute_difference_in_changes_between_members_as_percent_of_their_mean_size": 24.8}, "RPBE against r²SCAN+rVV10": {"on_each_member's_sign": {"agree": 18, "disagree": 0, "too_close_to_tell": 1}, "on_each_pair's_order": {"agree": 153, "disagree": 9, "too_close_to_tell": 9}, "mean_difference": -0.883, "mean_absolute_difference_as_percent_of_the_mean_size": 33.3, "mean_absolute_difference_in_changes_between_members_as_percent_of_their_mean_size": 21.4}}}]}